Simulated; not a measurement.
{"formula": "LaGaN", "space_group": "R-3m", "property": "relaxed structure and formation energy", "method": {"name": "r²SCAN", "program": "dft", "known_error": "On compounds other than oxides and halides in our tests, it missed measured formation enthalpies by 0.06 eV per atom and volumes by 1.6% on average. Its competing phases and elements may have used one too. Put on one zero, their energies agreed within 0.13 meV per atom in nine of ten, but about one magnetic run in fifty ended in another state."}, "notes": ["A learned potential took the relaxation's first steps, and DFT finished it. No distortion of lower symmetry was looked for, except any that an order of spins or orbitals brings, so the crystal may be unstable against one.", "The hull is built from a list of measured and predicted phases of these elements, in the same method. Most of those were relaxed by a learned potential and then loosely by DFT, which in a few left the potential's cell as it was.", "The states at the Fermi level are averaged over about 0.1 eV.", "The formation energy is relative to double hcp La, α-Ga and N₂ molecules."], "caution": "Some of these results are doubtful; see the notes after them.", "values": {"formation_energy_eV_per_atom": -1.18, "energy_above_hull_meV_per_atom": 0, "cohesive_energy_eV_per_atom": 5.03, "band_gap_eV": 0.0, "states_at_fermi_level_per_eV_per_atom": 0.03, "unenhanced_sommerfeld_coefficient_mJ_per_K2_per_mol_of_atoms": 0.08, "density_g_per_cm3": 6.39, "volume_Å3_per_atom": 19.28, "magnetic_order": "none", "dimensions_of_bonding": 3, "is_polar": false, "nearest_neighbours_Å": {"Ga–N": 2.06, "La–N": 2.43}, "neighbours": {"La": "4 N (1 at 2.43 and 3 at 2.54 Å), 3 Ga at 3.13 Å and 3 La at 3.65 Å [3 more Ga at 3.54 Å]", "Ga": "1 N at 2.06 Å, 3 Ga at 2.61 Å and 3 La at 3.13 Å", "N": "1 Ga at 2.06 Å and 4 La (1 at 2.43 and 3 at 2.54 Å) [NGaLa₄ trigonal bipyramid]"}, "lowest_mixture_of_other_formulas": [{"formula": "La2GaN3", "space_group": "C2/c", "share_of_atoms": 0.545, "formation_energy_eV_per_atom": -1.264, "structure_is_from": "the Materials Project"}, {"formula": "La3Ga8", "space_group": "Immm", "share_of_atoms": 0.333, "formation_energy_eV_per_atom": -0.727, "structure_is_from": "Alexandria"}, {"formula": "LaN", "space_group": "I4mm", "share_of_atoms": 0.121, "formation_energy_eV_per_atom": -1.531, "structure_is_from": "our own calculations"}], "energy_above_that_mixture_meV_per_atom": -63}, "structure": {"cell": {"a": 4.38, "c": 20.887}, "sites": [["La", "6c", 0, 0, 0.1036], ["Ga", "6c", 0, 0, 0.3183], ["N", "6c", 0, 0, 0.2198]], "relaxed_in": "r²SCAN", "before_relaxation": {"source": "a guess, made by putting other elements into another crystal's structure, and relaxing or resizing it with learned potentials", "space_group": "R-3m", "cell": {"a": 4.341, "c": 21.052}, "sites": [["La", "6c", 0, 0, 0.1038], ["Ga", "6c", 0, 0, 0.3181], ["N", "6c", 0, 0, 0.2214]]}}, "notes_on_the_results": {"notes": ["Through its 4 N, La shares edges with 3 La, and corners with 6 La (La–N–La 119°). That count leaves out Ga.", "The LaN in the mixture lies 12 meV per atom below a measured form, which is in space group Fm-3m (COD 1537959).", "Learned potentials relaxed some other structures of this formula and put them higher, and DFT didn't calculate them. The nearest is in space group P2_1/m, and is estimated to lie about 80 meV per atom higher.", "The relaxed crystal is itself among the listed phases, one built by analogy with a form of AcGaN.", "No lower state came from starting with parallel spins.", "It has no gap, as the valence and conduction bands overlap, by at least 0.27 eV.", "Its bands, in r²SCAN, touch or overlap only slightly, and that functional can close a real gap."]}, "run_times": {"relaxation_and_ground_state": ["The learned potential PET-MAD, first guess at the structure, which DFT may not use (6 atoms): 17 s on 4 vCPUs (Intel Xeon).", "r²SCAN single point, 5 runs (6 atoms): from 6 s (108 k-points, spin-polarised) to 13 s (864 k-points) on 4 vCPUs (AMD EPYC), summing to 45 s.", "r²SCAN relaxation (6 atoms, 392 k-points, 6 steps): 16 s on 4 vCPUs (AMD EPYC).", "r²SCAN single point with band energies, 3 runs (6 atoms, 392 k-points): from 6 s (bands at 21 k-points) to 17 s (bands at 213 k-points) on 4 vCPUs (AMD EPYC), summing to 30 s.", "r²SCAN single point with band energies (6 atoms, 392 k-points, bands at 664 k-points): 11 s on 16 vCPUs (Intel Xeon).", "Together these used 10 vCPU-minutes."]}}